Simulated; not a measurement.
{"formula": "ScZr2Ni4Ge2Si2", "space_group": "Immm", "property": "Bader charges", "method": {"name": "r²SCAN, with Bader's analysis of the density", "program": "our DFT code", "known_error": "In our tests on over 100 crystals, our DFT code's and VASP's mean charges of an element differed by 0.01 e in the median, and by about 0.3 e at most, in perchlorates, where our DFT code's match a calculation with all the electrons."}, "notes": ["A Bader charge is not an oxidation state: in a salt it's usually smaller, and in an alloy it also counts how the atoms share the space.", "Our own script averages the atoms' charges, and gives any maximum of the density on a bond between two like atoms of a non-metal or metalloid to those atoms.", "Electrons between the atoms, as in an electride, count as an atom's unless the density has a maximum there."], "structure": {"cell": {"a": 3.867, "b": 6.423, "c": 12.882}, "sites": [["Sc", "2a", 0, 0, 0], ["Zr", "4j", 0.5, 0, 0.3715], ["Ni", "8l", 0, 0.3012, 0.3183], ["Ge", "4h", 0, 0.2013, 0.5], ["Si", "4i", 0, 0, 0.2143]], "relaxed_in": "r²SCAN", "starting_structure": "a calculated one from the Open Quantum Materials Database"}, "values": {"mean_charges_e": {"Sc": 1.53, "Zr": 1.64, "Ni": -0.54, "Ge": -1.1, "Si": -0.22}, "mean_basin_volumes_Å3": {"Sc": 11.1, "Zr": 13.2, "Ni": 13.2, "Ge": 20.4, "Si": 14.5}}, "ground_state": {"method": "r²SCAN", "program": "our DFT code", "energy_above_hull_meV_per_atom": 2, "magnetic_order": "none"}, "run_times": {"this_property": ["Our DFT code, r²SCAN single point with Bader charges (11 atoms, 648 k-points): 16 s on 16 vCPUs (AMD EPYC)."]}}